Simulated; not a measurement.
{"step": "Si–H + H on an anion → bare Si + H₂, in a cell of charge +1", "site": "a dangling bond on Si, backed by two O and one Si", "place": "1.4 Å into the amorphous SiO₂ from interface 1, Si(110) under SiO₂", "stack": "SiO₂ on Si(110)", "series": ["H that takes the H off one passivated site (at H123, a dangling bond on Si, backed by two O and one Si) in a stack of SiO₂ on Si(110), by that H", "X–H + H on an anion → bare X + H₂, in a cell of charge +1 (X is the site's own atom), at the dangling bond that H123 leaves in a stack of SiO₂ on Si(110), and in stacks of the same bonding, by the channel's share of Ge"], "model": "The clean cell has 231 atoms and is 10.9 × 11.5 Å in the plane. It repeats 19 Å of Si and 12 Å of amorphous SiO₂, with no vacuum. In the plane the Si has r²SCAN's lattice constant (a = 5.444 Å). The film is one small, fully bonded network of about 2.3 g/cm³, which stands in for the glass. The channel's atoms with one, two and three bonds to O number 10, 1 and 0 at interface 1, and 10, 0 and 0 at interface 2. The cell is one of 48 networks that were annealed by switching bonds under a model of springs, with six H atoms on chosen sorts of site. The learned potential PET-MAD relaxed the lowest, and r²SCAN chose among eight for a low energy, a clean gap, a small field in the channel and a usual density. The cell was aged until 47 anneals and pushes with PET-MAD proposed nothing that r²SCAN put 0.01 eV lower. r²SCAN then relaxed its atoms and its period. A real interface has many local structures, and this is only one.", "method": "Plane-wave PAW DFT in our DFT code, with waves that fade out about a cutoff of 510 eV and end at 561, the one k-point (¼, ¼, ¼) and 0.01 eV of Gaussian smearing. A model of springs sketched routes for this step, with its possible partners and the sides from which they meet. A learned potential followed those, and proposed 4 routes. The meta-GGA r²SCAN took a single point at each one's top, and relaxed the ends of the lowest 2, with all atoms free in a fixed lattice. It ran a climbing-image nudged elastic band of five inner images on 2 of them, and the one with about the lowest top is given, with a preference for the named bonds and for low ends. The screened hybrid HSE06 then relaxed that route's ends and band again. The values in the double range-separated hybrid HISS are single points on HSE06's structures. A charge's periodic images are removed by this study's own solution of Komsa and Pasquarello's model for layered dielectrics. A band edge is the bulk's in the same functional, lined up by the potential in its layer. Every functional's start, top and end were solved with a search for lower electronic states. This is one step at one site of one model, and another mechanism can be lower. The energies have no vibrations, tunnelling or temperature.", "known_errors": "Against 10 measured activation energies of H₂'s reaction with dangling bonds and of the H's loss, with zero-point terms, HSE06 was 0.35 eV off on average (16% of their size). That missed our marks, but beat predicting no change between like cases. The others' mean misses were: HISS 0.36 eV (17%), r²SCAN 0.39 eV (18%). At the Si and Ge of a channel, its barriers counted from H₂ in the gas were on average 0.33 eV too low (21%), and its energies to free an H atom 0.48 eV too high (18%). Some of the measured barriers count from H₂ dissolved in the oxide, which could move that first error by 0.1 eV (6%) either way. Those are all in Si, SiGe, SiC or SiO₂, and no other material's, passivant's or step's energy was checked. This stack's HSE06 barrier for holes from Si into amorphous SiO₂, as a mean over its interfaces, is 0.91 eV (20%) under the median of 4 laboratories' measurements. This stack's HSE06 barrier for electrons from the valence edge of Si into amorphous SiO₂, as a mean over its interfaces, is 0.33 eV (8%) under the median of 2 laboratories' measurements. In 162 cases drawn at random, a wider search from another seed found a top over 0.1 eV lower in r²SCAN for 11, by up to 1.05 eV (65% of its barrier). In 124 cases, VASP's r²SCAN barrier on the same structures differed by 0.01 eV on average (0.9%). A site alone was relaxed once from the clean stack's structure, with no search for lower forms. ", "conventions": "The reaction energy is the end's less the start's. Each is this route's own local minimum, with the reactants or the products side by side, and their lowest form can lie well under it. Atoms keep their numbers in the clean stack, but for added ones and the site's own H, which follow those, and z runs across the layers. Each near atom is given in one periodic image, so a bond may cross the cell's edge. An IAO charge is an atom's charge in our DFT code's intrinsic atomic orbitals. This thin cell's gap is wider than the bulk's, so it can hold a carrier on atoms that it would leave in a thick layer.", "bonds_in_HSE06": {"broken": ["Si122–H232", "O202–H233"], "formed": ["H232–H233"]}, "barrier_eV": {"HSE06": 0.45, "HISS": 0.56, "r²SCAN": 0.33}, "reverse_barrier_eV": {"HSE06": 0.33, "HISS": 0.41, "r²SCAN": 0.31}, "reaction_energy_eV": {"HSE06": 0.12, "HISS": 0.15, "r²SCAN": 0.02}, "eV over the neutral dangling bond alone, H₂ in the gas and a hole at the valence edge of Si": {"start": {"HSE06": -0.79, "HISS": -1.03, "r²SCAN": -0.4}, "top": {"HSE06": -0.34, "HISS": -0.47, "r²SCAN": -0.07}, "end": {"HSE06": -0.67, "HISS": -0.88, "r²SCAN": -0.38}}, "agreement_of_the_functionals": {"spread_of_the_barrier": "0.23 eV, or 51% of HSE06's barrier", "all_give_the_reaction_energy_one_sign": true}, "paths": {"HSE06": {"distance_along_it_angstrom": [0.0, 0.39, 0.84, 1.26, 1.69, 2.13, 2.57], "uncorrected_energy_eV": [0.0, 0.01, 0.1, 0.46, 0.3, 0.18, 0.16], "lengths_angstrom": {"Si122–H232": [1.5, 1.5, 1.52, 1.67, 1.85, 1.96, 2.04], "O202–H233": [0.98, 0.99, 1.02, 1.38, 1.79, 2.09, 2.27], "H232–H233": [1.8, 1.67, 1.38, 0.92, 0.79, 0.77, 0.77]}}, "r²SCAN": {"distance_along_it_angstrom": [0.0, 0.39, 0.87, 1.31, 1.76, 2.36, 2.66], "uncorrected_energy_eV": [0.0, 0.01, 0.06, 0.34, 0.2, 0.08, 0.06], "lengths_angstrom": {"Si122–H232": [1.5, 1.5, 1.52, 1.67, 1.85, 2.05, 2.08], "O202–H233": [0.99, 0.99, 1.02, 1.37, 1.79, 2.14, 2.26], "H232–H233": [1.83, 1.66, 1.41, 0.93, 0.79, 0.77, 0.76]}}}, "hydrogen's_vibrations_in_r²SCAN": {"moving_atoms_with_all_others_held": ["H232", "H233"], "harmonic_modes_per_cm": {"start": [457, 760, 914, 1087, 2094, 3310], "top": ["233i", 527, 959, 1181, 1549, 2013], "end": [316, 338, 407, 573, 846, 4088]}, "zero_point_energy_to_add_eV": {"barrier": {"H": -0.148, "D": -0.105}, "reverse_barrier": {"H": -0.021, "D": -0.015}, "reaction_energy": {"H": -0.127, "D": -0.09}}}, "rates": {"about": "Estimates as (kT/h) exp(−barrier/kT), with any zero-point term above, and with no entropy or tunnelling. They are for atoms that already lie as at that end, so the supply of a reactant isn't in them. A barrier under 0.15 eV has none, nor has a path with no top between its ends, or an end that is held or that lies over a dip. The isotope ratio is from the harmonic partition functions of the modes above. An error of 0.1 eV is a factor of 18 at 125 °C, and of 6 at 400 °C.", "forward at 125 °C": {"log10_per_second": {"HSE06": 9.1, "HISS": 7.7, "r²SCAN": 10.6}, "spread_in_decades": 2.9, "rate_over_that_with_D_for_every_moving_H": 3.9}, "forward at 400 °C": {"log10_per_second": {"HSE06": 10.9, "HISS": 10.1, "r²SCAN": 11.8}, "spread_in_decades": 1.7, "rate_over_that_with_D_for_every_moving_H": 2.4}, "reverse at 125 °C": {"log10_per_second": {"HSE06": 9.0, "HISS": 8.0, "r²SCAN": 9.3}, "spread_in_decades": 1.3, "rate_over_that_with_D_for_every_moving_H": 2.0}, "reverse at 400 °C": {"log10_per_second": {"HSE06": 10.8, "HISS": 10.2, "r²SCAN": 11.0}, "spread_in_decades": 0.8, "rate_over_that_with_D_for_every_moving_H": 1.9}}, "electrons_in_HSE06": {"gap of Si, eV": 1.13, "start": {"iao_charges": {"H232": -0.21, "H233": 0.44, "Si122": 1.19, "O202": -0.73}}, "top": {"iao_charges": {"H232": -0.15, "H233": 0.28, "Si122": 1.32, "O202": -0.82}}, "end": {"iao_charges": {"H232": 0.05, "H233": 0.08, "Si122": 1.36, "O202": -0.91}}}, "ends_in_HSE06": {"start": [{"atom": "H232", "bonds_angstrom": {"Si122": 1.499}}, {"atom": "H233", "bonds_angstrom": {"O202": 0.982}}, {"atom": "Si122", "bonds_angstrom": {"H232": 1.499, "O228": 1.613, "O189": 1.641, "Si113": 2.323}, "bond_angles_degrees": [101.1, 105.4, 105.7, 113.3, 113.9, 115.8]}, {"atom": "O202", "bonds_angstrom": {"H233": 0.982, "Si159": 1.763, "Si130": 1.763}, "bond_angles_degrees": [115.1, 115.8, 115.9]}], "end": [{"atom": "H232", "bonds_angstrom": {"H233": 0.766}}, {"atom": "H233", "bonds_angstrom": {"H232": 0.766}}, {"atom": "Si122", "bonds_angstrom": {"O228": 1.581, "O189": 1.591, "Si113": 2.293}, "bond_angles_degrees": [116.9, 119.7, 122.8]}, {"atom": "O202", "bonds_angstrom": {"Si130": 1.633, "Si159": 1.637}, "bond_angles_degrees": [117.6]}]}, "near_atoms_in_HSE06_angstrom": {"start": {"H233": [0.06, -0.56, 0.4], "H232": [0.15, 0.91, -0.65], "O202": [-0.49, -0.84, 1.16], "Si122": [1.47, 0.91, -1.36], "Si130": [-1.67, 0.34, 1.73], "O189": [2.12, -0.49, -0.8], "Si159": [-1.03, -2.51, 1.12], "O175": [-2.67, 0.2, 0.47], "O163": [-1.28, 1.89, 1.9], "O205": [-1.1, -1.5, -2.48], "O228": [2.24, 2.23, -0.85], "O166": [-1.35, -2.86, -0.37], "O183": [0.2, -3.3, 1.71], "O224": [-1.8, -0.25, 3.21], "Si157": [3.04, -1.71, -1.39], "Si113": [0.95, 0.95, -3.62], "O220": [-2.41, -2.56, 1.93], "O193": [-1.16, 3.09, -2.23], "O207": [-3.02, 2.69, -0.48], "O225": [0.6, 0.11, 4.35], "Si133": [-0.87, -0.58, 4.52], "Si118": [-0.3, 2.96, -3.65], "Si154": [2.93, 3.64, -1.25], "O226": [4.23, -1.06, -2.26]}, "top, those over 0.1 Å from the start": {"H233": [0.0, 0.0, 0.0], "H232": [0.13, 0.67, -0.62], "O202": [-0.53, -0.72, 1.05], "Si122": [1.6, 0.84, -1.41], "O189": [2.28, -0.48, -0.82], "Si159": [-0.97, -2.36, 1.07], "O175": [-2.8, 0.22, 0.53], "O228": [2.11, 2.23, -0.82], "O183": [0.25, -3.18, 1.7], "O226": [4.3, -1.17, -2.27]}, "end, those over 0.1 Å from the start": {"H233": [0.07, 0.53, -0.52], "H232": [-0.06, 1.22, -0.82], "Si122": [1.8, 0.91, -1.61], "O189": [2.22, -0.44, -0.88], "Si159": [-1.0, -2.41, 1.14], "O175": [-2.77, 0.18, 0.53], "O224": [-1.88, -0.19, 3.28], "Si113": [0.93, 0.95, -3.73]}}, "other_routes_in_r²SCAN": ["Its top lies 0.07 eV over the given one's."], "run_times": ["r²SCAN relaxation in our DFT code (231 atoms): 48 s on 16 vCPUs (AMD EPYC).", "r²SCAN single point with a search for lower states in our DFT code, 5 runs (230 to 232 atoms): 90 to 334 s each on 16 vCPUs (AMD EPYC, Intel Xeon).", "sketches of the reaction's routes from a model of springs: 3 s on 2 vCPUs (AMD EPYC).", "searches for saddles and their ends with a learned potential, and not DFT (232 atoms): 25 s on one shared H100.", "r²SCAN single point in our DFT code, 4 runs (232 atoms): 40 to 74 s each on 16 vCPUs (Intel Xeon).", "r²SCAN relaxation of a reaction's end in our DFT code, 5 runs (230 to 232 atoms): 67 to 166 s each on 16 vCPUs (AMD EPYC, Intel Xeon).", "r²SCAN elastic band in our DFT code, 2 runs (232 atoms): 439 to 668 s each on 16 vCPUs (AMD EPYC, Intel Xeon).", "HSE06 relaxation in our DFT code (231 atoms): 241 s on 16 vCPUs (AMD EPYC).", "HSE06 single point with a search for lower states in our DFT code (231 atoms): 36 s on one H100.", "HSE06 relaxation of a reaction's end in our DFT code, 3 runs (230 to 232 atoms): 13 to 15 s each on one H200.", "HSE06 elastic band in our DFT code (232 atoms): 71 s on one H200.", "HSE06 single point with a search for lower states in our DFT code, 4 runs (230 to 232 atoms): 27 to 37 s each on one H200.", "HISS single point with a search for lower states in our DFT code, 4 runs (230 to 232 atoms): 42 to 56 s each on one H200.", "HISS single point with a search for lower states in our DFT code (231 atoms): 59 s on one H100.", "r²SCAN displacements of hydrogen in our DFT code, 3 runs (232 atoms): 201 to 246 s each on 16 vCPUs (AMD EPYC)."]}